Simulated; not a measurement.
{"formula": "CdTe", "space_group": "F-43m", "property": "point defect", "of": {"defect": "Y on Cd's site"}, "method": {"name": "HSE06 supercell at one k-point, with the atoms relaxed from where r²SCAN+rVV10 left them after a search in PBEsol, and corrected for its size, with r²SCAN+rVV10's changes of energy in a larger supercell of 128 atoms", "program": "VASP 6.6.1, with our DFT code for the band gap and the permittivities, and pydefect 0.10.1 for the correction", "known_error": "Twenty donors' levels were 0.13 eV from measured ones on average, but the eight deeper than 0.1 eV were 0.3 off and the worst 1.2; those tests had no larger supercell and no relaxation in the hybrid."}, "notes": ["Charges from +1 to −1 were calculated, in a supercell of 54 atoms whose images lie 13.8 Å apart. There, at one mean-value k-point, away from Γ, VASP relaxed eight defect structures with PBEsol, and then, with r²SCAN+rVV10, the best at each charge that the defect held. A relaxation stops, often at its first step in the second functional, once it is predicted to gain under 4 meV more in the first or 8 meV in the second, and that gain is counted. One that runs out of steps may have up to 50 meV left. The size correction (after Kumagai and Oba) uses a static permittivity of 10.5.", "A DX centre isn't ruled out, since the search has missed that deep state of charge −1 in other such donors. Only the nearest neighbours are listed, so longer bonds may be left out.", "A shallow level's depth isn't the hybrid's own, since the model takes its mass and permittivity from the study in r²SCAN.", "The remaining notes are on the crystal's structure and ground state.", "Without spin–orbit coupling, a narrow gap in r²SCAN+rVV10 of a compound of Sb, Te, Hg or Tl can be too wide as well as too narrow.", "With spin–orbit coupling a gap in r²SCAN+rVV10 is usually too narrow, so it needn't be nearer the real one than the gap without."], "caution": "Some of these results are doubtful; see the notes after them.", "structure": {"cell": {"a": 6.52}, "sites": [["Cd", "4a", 0, 0, 0], ["Te", "4c", 0.25, 0.25, 0.25]], "relaxed_in": "r²SCAN+rVV10", "starting_structure": "a measured one from the Crystallography Open Database"}, "values": {"host_band_gap_eV": 1.57, "stable_charges": [1, 0], "transition_levels": [{"charges": "+1/0", "above_valence_band_eV": 1.56, "below_conduction_band_eV": 0.01, "kind": "shallow donor"}]}, "ground_state": {"method": "r²SCAN+rVV10", "program": "our DFT code", "energy_above_hull_meV_per_atom": 0, "magnetic_order": "none"}, "notes_on_the_results": {"notes": ["VASP then relaxed the perfect cell and two of the defect's structures in HSE06, on the same lattice but without dispersion forces. The perfect cell's atoms hardly moved. The valence-band top is the perfect cell's highest level, moved by r²SCAN's step from its k-point to the true top, and the gap of 1.6 eV is HSE06's by our DFT code. These values leave out spin–orbit coupling, which narrows the ground state's gap by 0.26 eV.", "With r²SCAN+rVV10, VASP also relaxed the states that are stable or nearly so in a larger supercell, of 128 atoms whose images lie 18.4 Å apart, and corrected them likewise. That changed their energies by +0.01 eV at +1. HSE06 wasn't run in that cell, and its energies at those charges are given the same changes.", "As the Fermi level rises through the gap, the defect's charge goes from +1 to 0. (+1/0) is shallow: no deeper state of its electron was found, and a hydrogen-like model with a calculated band mass of 0.11 free-electron masses binds it by roughly 0.013 eV. No negative state was found to be stable in the gap.", "Counting from the valence-band top, the study from r²SCAN+rVV10's energies, in the same gap, has (+1/0) shallow, about 0.013 eV from the conduction-band bottom by a hydrogen-like model.", "At a charge of +1, it has 4 Te at 2.93 Å, where Cd had 4 Te at 2.82 Å.", "In HSE06 some of the charge is in a band at a charge of 0, so that state is left out.", "The defect's own relaxation in HSE06 gained 0.00 eV at +1.", "These further numbers aren't settled. A state at a charge of 0 isn't counted, since some of the charge is in a band. If it is counted, then by HSE06's own states, at +1 and 0, (+1/0) lies 0.72 eV inside the conduction band. The energy of so spread an electron depends on the cell. At its one k-point, the perfect crystal's lowest empty level lies 0.95 eV above the conduction-band bottom, and the electron gains up to 0.07 eV by exchange with itself."]}, "run_times": {"this_property": ["Our DFT code, r²SCAN single point, 2 runs (2 atoms): 2 s (5×5×5 k-mesh) and 3 s (8×8×8 k-mesh) on 4 vCPUs (Intel Xeon 6975P-C).", "Our DFT code, r²SCAN single point with band energies, 3 runs (2 atoms): from 3 s (7×7×7 k-mesh, bands at 4 k-points) to 5 s (5×5×5 k-mesh, bands at 2 k-points) on 4 vCPUs, summing to 12 s.", "Our DFT code, HSE06 single point (2 atoms, 6×6×6 k-mesh): 4 s on 16 vCPUs (AMD EPYC).", "Our DFT code, r²SCAN DFPT Γ-point phonons, permittivity and Born charges with their ground state (2 atoms, 7×7×7 k-mesh, 10×10×10 k-mesh for the density and further k-points of its own for the field's response): 36 s on 4 vCPUs (AMD EPYC).", "pydefect, finite-size charge corrections, 9 runs: 2 s each on 4 vCPUs, summing to 18 s.", "Its runs, timed or not, include those on the perfect crystal, and the semilocal search for the defect's structures."]}}